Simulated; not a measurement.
{"formula": "LaTc3O12", "space_group": "R3c", "property": "relaxed structure and formation energy", "method": {"name": "r²SCAN", "program": "dft", "known_error": "On oxides and halides in our tests, it missed measured formation enthalpies by 0.07 eV per atom and volumes by 1% on average. Its competing phases and elements may have used any of our builds. Put on one zero, their energies agreed within 0.13 meV per atom in nine of ten, but about one magnetic run in fifty ended in another state."}, "notes": ["A learned potential took the relaxation's first steps, and DFT finished it. No distortion of lower symmetry was looked for, except any that an order of spins or orbitals brings, so the crystal may be unstable against one.", "The hull is built from a list of measured and predicted phases of these elements, in the same method. Most of those were relaxed by a learned potential and then loosely by DFT, which in a few left the potential's cell as it was.", "In our tests the cohesive energies of 22 transition metals missed by 0.4 eV per atom on average, and a compound carries its elements' errors in proportion.", "The density takes Tc's mass number as 98.", "A label such as O1 counts that element's sites, in the structure's order.", "The formation energy is relative to double hcp La, hcp Tc and O₂ molecules.", "Our list of phases has no other structure of this formula, so none was compared.", "Technetium has no stable isotope, so this crystal is radioactive.", "The gap in r²SCAN is typically 20 to 30% too narrow, by our tests."], "structure": {"cell": {"a": 8.827, "c": 27.96}, "sites": [["La", "6a", 0, 0, 0], ["Tc", "18b", 0.0085, 0.3644, 0.2728], ["O", "18b", 0.008, 0.4703, 0.3245], ["O", "18b", 0.0745, 0.2288, 0.5595], ["O", "18b", 0.0808, 0.5278, 0.9482], ["O", "18b", 0.1078, 0.2287, 0.9307]], "relaxed_in": "r²SCAN", "before_relaxation": {"source": "a calculated one from the Alexandria database", "space_group": "R3c", "cell": {"a": 9.031, "c": 27.817}, "sites": [["La", "6a", 0, 0, 0], ["Tc", "18b", 0.0065, 0.3638, 0.2731], ["O", "18b", 0.0043, 0.4687, 0.3257], ["O", "18b", 0.0703, 0.2255, 0.5594], ["O", "18b", 0.0844, 0.5247, 0.9497], ["O", "18b", 0.1049, 0.2254, 0.9299]]}}, "values": {"formation_energy_eV_per_atom": -1.864, "energy_above_hull_meV_per_atom": 0, "cohesive_energy_eV_per_atom": 5.41, "band_gap_eV": 3.85, "gap_is_direct": true, "least_direct_gap_eV": 3.85, "density_g_per_cm3": 3.3, "volume_Å3_per_atom": 19.65, "magnetic_order": "none", "dimensions_of_bonding": 3, "is_polar": true, "nearest_neighbours_Å": {"Tc–O": 1.68, "La–O": 2.44}, "neighbours": {"La": "9 O (3 at 2.44, 3 at 2.61 and 3 at 2.64 Å)", "Tc": "4 O (1 at 1.68, 2 at 1.72 and 1 at 1.74 Å) [TcO₄ tetrahedron, angles 101 to 112°]", "O1": "1 Tc at 1.72 Å and 1 La at 2.64 Å", "O2": "1 Tc at 1.74 Å and 1 La at 2.44 Å", "O3": "1 Tc at 1.68 Å", "O4": "1 Tc at 1.72 Å and 1 La at 2.61 Å"}, "shortest_distances_of_other_pairs_Å": {"La–Tc": 3.35}, "lowest_mixture_of_other_formulas": [{"formula": "Tc2O7", "space_group": "Pbca", "share_of_atoms": 0.562, "formation_energy_eV_per_atom": -1.381, "structure_is_from": "the Materials Project"}, {"formula": "La2Tc2O9", "space_group": "P-1", "share_of_atoms": 0.406, "formation_energy_eV_per_atom": -2.473, "structure_is_by_analogy": true}, {"formula": "O2", "space_group": "C2/m", "share_of_atoms": 0.031, "formation_energy_eV_per_atom": -0.028, "structure_is_from": "the Materials Project"}], "energy_above_that_mixture_meV_per_atom": -82}, "notes_on_the_results": {"notes": ["Through its 9 O, La shares edges with 3 Tc, and corners with 3 Tc. Through its 4 O, Tc shares an edge with 1 La, and a corner with 1 La.", "The relaxed crystal is itself among the listed phases, one from Alexandria.", "No moments survive from a start with parallel spins.", "The band gap is direct, at Γ."]}, "run_times": {"relaxation_and_ground_state": ["The learned potential PET-MAD, first guess at the structure, which DFT may not use (32 atoms): 17 s on 4 vCPUs (Intel Xeon).", "r²SCAN single point (32 atoms, 16 k-points, spin-polarised): 53 s on 4 vCPUs (Intel Xeon).", "r²SCAN single point (32 atoms, 108 k-points): 29 s on 16 vCPUs (Intel Xeon).", "r²SCAN relaxation (32 atoms, 16 k-points, 6 steps): 18 s on 16 vCPUs (Intel Xeon).", "r²SCAN single point with band energies, 2 runs (32 atoms, 16 k-points): 12 s (bands at 8 k-points) and 23 s (bands at 26 k-points) on 16 vCPUs (Intel Xeon).", "Together these used 27 vCPU-minutes."]}}